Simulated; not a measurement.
{"fragment": "CH3CHC", "formula": "C3H4", "face": "CoAl(110)", "about": "Part of a network of reactions for the thermal atomic layer deposition of CoAl on itself. The slab was cut from the crystal at rev-vdW-DF2's lattice (a = 2.839 Å), and is 6.2 Å thick, with its lowest 50% of atoms held and Al and Co outermost. It's the face that NiAl and RhAl have lowest in rev-vdW-DF2, and its surface energy is 5% above that of CoAl's own lowest, (210), at the middle of the film's range of chemical potentials. In rev-vdW-DF2's tests of this slab with Cl, CO and an adatom, a finer k-mesh than the energies' moved an energy of adsorption by up to 0.02 eV (0.8%), a wider cell (where the site was the same) by 0.006 eV (0.3%), and more held layers by 0.04 eV (1.9%), where the percentages are of those energies' mean size. The clean slab has no moment in rev-vdW-DF2, but r²SCAN+rVV10 has a magnetic state that is 41 meV an atom lower, which isn't used.", "method": "Plane-wave PAW DFT. rev-vdW-DF2 made the structures and vibrations, from starts that learned potentials proposed, and r²SCAN+rVV10, optB88-vdW and RPBE are single points on those structures. optB88-vdW is close kin to rev-vdW-DF2, so their agreement shows little, and RPBE has no dispersion, so it binds large fragments too weakly. A star marks what is adsorbed. Each fragment is alone in its cell on a clean face, where a film that grows is crowded and rough. Energies are electronic, with no zero-point energy unless they say so. The slab is Al32Co32, with its lowest 32 atoms held, in a cell of 0.91 nm² by 22.5 Å, with a dipole correction. Its k-mesh is 2×2 shifted for structures and 3×3 shifted for energies, which are extrapolated from a Gaussian smearing of 0.2 eV. Each energy had a search for lower electronic states. rev-vdW-DF2's also tested for a magnet, and the other methods have spin only where it found one. Free molecules and solids were relaxed in rev-vdW-DF2 too, in cells and meshes of their own, and each method has one cutoff for them and the slab. Atoms count as bonded within 1.22 times the sum of their covalent radii plus 0.1 Å, and hollows of different stacking aren't told apart. Wavenumbers are with the slab held still, so by the reduced mass the stretch of a bond to one of its atoms is too low, by up to about half where that atom is much the lighter.", "search": "The learned potential PET-MAD relaxed 112 starts, which were made by docking it at random sites. It then tried 64 changes to the lowest. Another learned potential relaxed 144 more starts. DFT relaxed 4 of the proposed structures.", "known_errors": ["Against 9 binding energies of H, O and small molecules on Ru, Rh and Ir, derived from measurements, the mean absolute error was 0.33 eV (29% of the mean size) in rev-vdW-DF2, 0.49 (43%) in r²SCAN+rVV10, 0.33 (29%) in optB88-vdW and 0.29 (25%) in RPBE. In rev-vdW-DF2, all of them were too strong. RPBE's error is mostly that of NH₃ and two alkanes, which it binds too weakly or not at all. In rev-vdW-DF2, 7 differences between them of over 0.2 eV (0.61 on average) were 25% off, and 100% had the right sign. So rev-vdW-DF2 missed our pass mark (0.2 eV and 25%, with differences under 50% off and 85% right in sign). Trends between faces are barely tested. No measured case had a halogen, a precursor or a large ligand, or was on Mo or a compound.", "A random 75 early fragments were searched again, about three times as hard and from another seed. In rev-vdW-DF2 that found a state over 0.1 eV lower (3% of a mean formation energy) in 6 of them, by at most 0.8 eV. The larger ones among them had had about 50 to 65 starts on PET-MAD, where later ones have 112."], "first_starts_that_became_something_else_on_PET-MAD": {"CH3CC* + H*": 5}, "formation_energy_eV": {"reaction": "3 CH4(g) → CH3CHC* + 4 H2(g)", "rev-vdW-DF2": 2.2, "r²SCAN+rVV10": 2.37, "optB88-vdW": 2.26, "RPBE": 3.14, "range": "0.94 eV, 38% of their mean size (0.17 eV without RPBE)", "signs": "agree"}, "in_rev-vdW-DF2": {"bonded": "C to 2 Al and 2 Co; C to 1 Co", "bonds_to_the_slab_Å": {"C1–Co(s)": [1.77, 1.91], "C1–Al(s)": [2.41, 2.45], "C2–Co(s)": [2.21]}, "own_bonds_Å": {"C1–C2": 1.39, "C2–H3": 1.1, "C2–C4": 1.51, "C4–H5": 1.1, "C4–H6": 1.1, "C4–H7": 1.1}, "bader_charge_e": -0.83, "bader_charges_e": {"C1": -0.84, "C2": -0.09, "H3": 0.03, "C4": 0.03, "H5": -0.0, "H6": 0.02, "H7": 0.02}, "work_function_eV": {"clean": 5.0, "with_it": 4.49}, "d_band_centre_of_the_bonded_atoms_when_clean_eV": -0.72, "largest_move_of_a_slab_atom_Å": 0.15, "wavenumbers_cm-1": "82 102 165 210 286 341 453 559 777 921 1002 1037 1236 1347 1404 1424 1452 2919 2959 2981 3004", "poses_and_their_eV_above_it_on_the_structures_mesh": [["C to 2 Al and 2 Co; C to 1 Co", 0.0], ["C to 1 Al and 2 Co", 0.21]], "structure_Å": "C1 0.00 0.00 1.16; C2 -0.64 -0.80 2.10; H3 -1.60 -0.43 2.49; C4 0.07 -1.74 3.04; H5 1.04 -2.08 2.65; H6 0.24 -1.24 4.01; H7 -0.55 -2.64 3.24; Al(s) -1.74 1.15 -0.05; Al(s) 1.71 -1.28 -0.04; Co(s) 0.74 0.99 -0.11; Co(s) -0.82 -1.22 -0.06"}, "run_times": ["a search for a fragment's poses with the learned potential PET-MAD (71 atoms): 499 s on 16 vCPUs (AMD EPYC).", "relaxations with a learned potential, and not DFT (71 atoms): 22 s on one shared H100.", "rev-vdW-DF2 relaxation of a slab, 5 runs (64 to 71 atoms): 17 to 86 s each on 16 vCPUs (AMD EPYC).", "rev-vdW-DF2 single point on a slab, with a search for lower electronic states, 3 runs (64 to 71 atoms): 11 to 342 s each on 16 vCPUs (AMD EPYC).", "r²SCAN+rVV10 single point on a slab, with a search for lower electronic states, 2 runs (64 to 71 atoms): 62 to 74 s each on 16 vCPUs (AMD EPYC).", "optB88-vdW single point on a slab, with a search for lower electronic states, 2 runs (64 to 71 atoms): 23 to 40 s each on 16 vCPUs (AMD EPYC).", "RPBE single point on a slab, with a search for lower electronic states, 2 runs (64 to 71 atoms): 15 to 31 s each on 16 vCPUs (AMD EPYC).", "rev-vdW-DF2 force constants of an adsorbate by finite differences in the DFT code, 2 runs (71 atoms): 172 to 226 s each on 16 vCPUs (AMD EPYC)."]}